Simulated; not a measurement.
{"formula": "AgBr", "space_group": "Fm-3m", "property": "the electronic and static permittivities, Born charges and optical vibrations at Γ", "method": {"name": "the dielectric response, starting from the crystal as relaxed in PBEsol", "program": "our DFT code", "run_in": "PBEsol", "as_run": ["Our DFT code calculated the response to a field and the vibrations at Γ by perturbation theory in PBEsol, for the relaxed crystal. The k-mesh may be coarse for the vibrations. It wasn't refined further, since a small error in their forces would change the static permittivity by under 4%."], "by_quantity": ["birefringence: PBEsol, of the electrons alone, at long wavelengths; in size", "refractive index: PBEsol, of the electrons alone, at long wavelengths"], "in_general": "Perturbation theory gives the electronic permittivity and, except in most magnets, the Born charges. Where it can't take the ground state's functional, another stands in. Harmonic vibrations give the ions' part. Against measurements, r²SCAN's electronic permittivity was typically 5% off (HSE06's 2%), at worst 31% high or 66% low, and the top frequency 3%. Across 120 crystals, r²SCAN's static permittivity was typically 4% off below 20, and 21% above. Our DFT code gives the electrons' response and force constants. A repeat uses VASP. Our own scripts take slopes where runs give only forces or Berry phases, impose symmetry and sum rules, find the modes, and apply Gonze and Lee's formulas."}, "caution": "Some of these results are doubtful; see the notes after them.", "structure": {"cell": {"a": 5.675}, "sites": [["Ag", "4a", 0, 0, 0], ["Br", "4b", 0.5, 0.5, 0.5]], "relaxed_in": "PBEsol", "starting_structure": "a measured one from the Crystallography Open Database"}, "values": {"electronic_permittivity": 6.54, "static_permittivity": 13.7, "refractive_index": 2.558, "birefringence": 0, "lowest_optical_vibration_at_Γ_in_cm⁻¹": 86, "highest_vibration_at_Γ_without_the_longitudinal_shift_in_cm⁻¹": 86, "highest_vibration_at_Γ_with_the_longitudinal_shift_in_cm⁻¹": 125}, "notes_on_the_results": {"notes": ["Our DFT code calculated the response to a field and the vibrations at Γ by perturbation theory in PBEsol, for the relaxed crystal. The k-mesh may be coarse for the vibrations. It wasn't refined further, since a small error in their forces would change the static permittivity by under 4%.", "Electronic permittivity ε∞, with the ions held: 6.54. Well below the gap and above the vibrations, the mean gives a refractive index of 2.558.", "Born charges in e, as means over directions: Ag +1.51, Br −1.51.", "Static permittivity, with the ions free and the cell held: 13.7. The ions' part comes from the vibration at 86 cm⁻¹, whose kinetic energy is 57% Br and 43% Ag.", "Optical vibrations at Γ, without the longitudinal shift, in cm⁻¹: 86* (×3). Those marked * are infrared-active. With the field that a long polar wave brings, the highest frequency in any direction is 125 cm⁻¹."]}, "run_times": {"this_calculation": ["Our DFT code, PBEsol DFPT Γ-point phonons, permittivity and Born charges with their ground state (2 atoms, 7×7×7 k-mesh, 8×8×8 k-mesh for the field's response in a reduced basis): 10 s on 4 vCPUs (Intel Xeon)."]}}